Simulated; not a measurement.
{"formula": "GdAl3", "space_group": "R-3m", "property": "magnetic ground state among collinear orders", "method": {"name": "r²SCAN", "program": "dft", "known_error": "On compounds whose moments are Gd's in our tests, it told rightly whether a magnet has a net moment or is an antiferromagnet in 74 of 88, and gave a net moment to 14 of the 68 antiferromagnets. Its competing phases and elements may have used one too. Put on one zero, their energies agreed within 0.13 meV per atom in nine of ten, but about one magnetic run in fifty ended in another state."}, "notes": ["The moments are spins alone, and a site's is that within a sphere whose radius is about 0.4 of its atom's shortest bond.", "A label such as Gd1 counts that element's sites, in the structure's order.", "r²SCAN can choose the wrong magnetic order in a metal."], "caution": "Some of these results are doubtful; see the notes after them.", "structure": {"cell": {"a": 6.22, "c": 21.08}, "sites": [["Gd", "3a", 0, 0, 0], ["Gd", "6c", 0, 0, 0.2173], ["Al", "9e", 0.5, 0, 0], ["Al", "18h", 0.1451, 0.8549, 0.5566]], "relaxed_in": "r²SCAN", "starting_structure": "a calculated one from the Open Quantum Materials Database"}, "values": {"magnetic_order": "antiferromagnetic", "kind_of_order_is_decided_in_this_method": true, "net_moment_μB_per_formula_unit": 0.0, "site_moments_μB": {"Gd1": [7.17, -7.17], "Gd2": [7.14, -7.14]}, "list_of_orders": [{"order": "the ground state's order (spins opposed in 1/3 of the Gd2–Gd2 pairs at 4.18 Å and 2/3 of the Gd1–Gd2 pairs at 4.34 Å)", "energy_meV_per_magnetic_atom": -33}, {"order": "spins opposed in 2/3 of the Gd2–Gd2 pairs at 4.18 Å and 2/3 of the Gd1–Gd2 pairs at 4.34 Å", "energy_meV_per_magnetic_atom": -28}, {"order": "spins opposed in 2/3 of the Gd2–Gd2 pairs at 4.18 Å and 1/3 of the Gd1–Gd2 pairs at 4.34 Å", "energy_meV_per_magnetic_atom": -24}, {"order": "spins opposed in all of the Gd2–Gd2 pairs at 4.18 Å and half of the Gd1–Gd2 pairs at 4.34 Å", "energy_meV_per_magnetic_atom": -23}, {"order": "parallel spins", "energy_meV_per_magnetic_atom": 0}]}, "ground_state": {"method": "r²SCAN", "program": "dft", "energy_above_hull_meV_per_atom": 11}, "notes_on_the_results": {"notes": ["By their coarse meshes of k-points, the list's energies can be several meV off.", "The crystal lies 11 meV per atom above another structure of this formula, one from the Materials Project in space group P6_3/mmc.", "Spins are opposed in 1/3 of the Gd2–Gd2 pairs at 4.18 Å and in 2/3 of the Gd1–Gd2 pairs at 4.34 Å. The spins form alternating (101) layers, 1.1 to 3.0 Å apart.", "This is the lowest state found from ten collinear starts. The list's distances and energies, per Gd, are from rougher runs with fewer k-points, on the structure relaxed from parallel spins. With the full k-points, and relaxed only where that promised a gain, this state lies 33 meV per Gd below parallel spins. Relaxing this order promised next to no gain, so its structure is the one to which the parallel start relaxed. The list leaves out further states, from −18.8 up."]}}